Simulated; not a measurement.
{"step": "MoO2Cl* → MoO2* + Cl*", "covered_by": "O*, 12 in the cell, or 8.9 a nm²", "face": "Mo₃Si(110)", "about": "Part of a network of reactions for the thermal atomic layer deposition of Mo3Si on itself. The slab was cut from the crystal at rev-vdW-DF2's lattice (a = 4.891 Å), and is 6.7 Å thick, with its lowest 44% of atoms held and Si outermost. In rev-vdW-DF2 it had the lowest surface energy of 15 endings of 5 low-index faces that aren't polar, each in its smallest cell, at chemical potentials midway between those of the film's equilibria with its two neighbouring solids. In rev-vdW-DF2's tests of this slab with Cl, CO and an adatom, a finer k-mesh than the energies' moved an energy of adsorption by up to 0.008 eV (0.5%), a wider cell (where the site was the same) by 0.005 eV (0.3%), and more held layers by 0.05 eV (3.1%), where the percentages are of those energies' mean size.", "method": "Plane-wave PAW DFT in our DFT code. rev-vdW-DF2 made the structures and vibrations, from starts that learned potentials proposed, and r²SCAN+rVV10, optB88-vdW and RPBE are single points on those structures. optB88-vdW is close kin to rev-vdW-DF2, so their agreement shows little. RPBE has no dispersion, so it binds large fragments too weakly, to the slab and to each other. A star marks what is adsorbed. Energies are electronic, with no zero-point energy unless they say so. PET-MAD ran with D3 dispersion. The slab is Mo48Si24, with its lowest 32 atoms held, in a cell of 1.35 nm² by 22.5 Å, with a dipole correction. Its k-mesh is 2×2 shifted for structures and 3×3 shifted for energies, which are extrapolated from a Gaussian smearing of 0.2 eV. Each energy had a search for lower electronic states. rev-vdW-DF2's also tested for a magnet, and the other methods have spin only where it found one. In a bond or a structure the slab's atoms are marked (s) and the layer's (l), and z is from the slab's highest atom under the layer alone. Atoms count as bonded within 1.22 times the sum of their covalent radii plus 0.1 Å, and hollows of different stacking aren't told apart. Wavenumbers are with the slab held still, so by the reduced mass the stretch of a bond to one of its atoms is too low, by up to about half where that atom is much the lighter. The layer is held still too, so the stretch of a heavy atom's bond to one of its light atoms can be several times too low. The layer's copies are spectators, and whatever the equation names is added to them. Every structure has that same count, which stay whole on the slab but are arranged anew, and its energy is taken against the layer alone, as its own search arranged it, which needn't be the lowest way. What is added can squeeze the spectators into the rest of a small cell, which can cost more than on a wide face at this coverage. Only a metal atom that is added, bare or in a complex, may bond to spectators, and not if one of its ligands is their like. Any other bond to one counts as another species, and so as another step. Whether such a layer would form, or last at a process's temperature, isn't tested here. Each reactant and product is at its lowest found, in a cell of its own with the whole layer.", "the_layer_alone_in_rev-vdW-DF2": {"copies_by_their_bonds": {"O to 2 Mo and 1 Si": 12}}, "search": "The learned potential PET-MAD began 18 scans and 40 guesses with the bonds half made, tried tops in 96 further arrangements of the spectators, and refined the lowest. Another search began from a low pose of MoO2Cl* that DFT had relaxed. DFT tried only the lowest few paths, and a lower one may exist. Moves between sites, of the spectators too, are taken to be faster than the step.", "known_errors": ["Against 15 barriers of small molecules on Ru, Rh, Ir and NiAl, derived from measurements (three are those of functionals that match molecular beams, one of them RPBE), the mean absolute error was 0.41 eV (46% of the mean size) in rev-vdW-DF2, 0.50 (55%) in r²SCAN+rVV10, 0.35 (39%) in optB88-vdW and 0.16 (18%) in RPBE. On average rev-vdW-DF2 put the 7 from the gas 0.56 eV (77%) too low, the 5 splittings on the surface 0.29 eV (31%) too low and the 3 recombinations 0.28 eV (22%) too high. In rev-vdW-DF2, 29 differences between them of over 0.2 eV (0.87 on average) were 58% off, and 86% had the right sign. So rev-vdW-DF2 missed our pass mark (0.2 eV and 25%, with differences under 50% off and 85% right in sign). RPBE met it. Trends between faces are barely tested. No measured case had a halogen, a precursor or a large ligand, or was on Mo or a silicide.", "In all 26 whole reactions that were checked against tabulated enthalpies (of metal halides, carbonyls and RuO₄), all four methods put the way from the gaseous precursor to the film too far uphill, by a mean 1.6 to 1.9 eV a molecule (47% to 57% of the mean size). Their spread doesn't show this error, and how it's shared among the steps is unknown.", "That check is of clean faces. Among spectators only two values were checked, water's binding among O on Ru and CO's barrier to burning among O on Rh (with 0.44 of a layer, against the measured 0.5), and the mean absolute error was 0.18 eV (20% of the mean size) in rev-vdW-DF2, 0.33 (37%) in r²SCAN+rVV10, 0.18 (21%) in optB88-vdW and 0.27 (30%) in RPBE. These are too few for a pass.", "A lower arrangement may exist. A fragment that is no step's reactant has seldom had such a start.", "Of 161 random states and tops on covered faces, a search twice as long from another seed found one lower by over 0.1 eV for 29 (18%), by 1.12 eV at most, and only a higher one for 25. It found one for 1 of the 2 that had none.", "In 14 random cases with no spin in the narrower cells, VASP's r²SCAN+rVV10 gave the saddles' heights over their two ends within 0.008 eV of this program's on average (1.0% of their mean size), and 0.04 eV at worst."], "outcome": "The top is a saddle that was converged on DFT's forces, with a negative curvature along its mode. DFT relaxations from its two sides gave the structures before and after it. Those could stop at 0.05 eV/Å, so either may be a shelf and no true minimum.", "top_above_the_reactants_eV": {"covered": {"rev-vdW-DF2": 0.96, "r²SCAN+rVV10": 0.98, "optB88-vdW": 0.98, "RPBE": 1.09, "range": "0.13 eV, 13% of their mean size (0.02 eV without RPBE)"}, "clean": {"rev-vdW-DF2": 0.36, "r²SCAN+rVV10": 0.44, "optB88-vdW": 0.35, "RPBE": 0.45}}, "top_above_the_products_eV": {"covered": {"rev-vdW-DF2": 1.41, "r²SCAN+rVV10": 1.48, "optB88-vdW": 1.34, "RPBE": 1.68, "range": "0.34 eV, 23% of their mean size (0.14 eV without RPBE)"}, "clean": {"rev-vdW-DF2": 0.45, "r²SCAN+rVV10": 0.44, "optB88-vdW": 0.43, "RPBE": 0.58}}, "reaction_energy_eV": {"covered": {"rev-vdW-DF2": -0.46, "r²SCAN+rVV10": -0.5, "optB88-vdW": -0.37, "RPBE": -0.59, "range": "0.22 eV, 46% of their mean size (0.13 eV without RPBE)", "signs": "agree"}, "clean": {"rev-vdW-DF2": -0.09, "r²SCAN+rVV10": 0.0, "optB88-vdW": -0.08, "RPBE": -0.13}}, "rise_of_the_top_from_the_clean_face_eV": {"r²SCAN+rVV10": 0.5, "optB88-vdW": 0.48, "RPBE": 1.06, "signs": "agree"}, "rates": {"about": "By transition-state theory, at kT/h over the highest in free energy of the top and the two sides, with no tunnelling, diffusion or count of equivalent paths. Where two fragments meet, a constant is per site, and is to be multiplied by both coverages. The adsorbate's atoms vibrate harmonically on a rigid slab, with imaginary modes and those under 50 cm⁻¹ raised to that, which understates the entropy of what is loosely bound. They leave out the layer's own vibrations and the entropy of its arrangements.", "°C": [200, 300, 400], "forward": {"rev-vdW-DF2_zero_point_change_to_the_top_eV": -0.01, "rev-vdW-DF2_prefactor_over_the_top_at_300_°C_per_s": "1.4e+12", "log10_rate_constant_per_s": {"rev-vdW-DF2": [2.1, 3.9, 5.1], "r²SCAN+rVV10": [1.8, 3.7, 4.9], "optB88-vdW": [1.9, 3.7, 5.0], "RPBE": [0.7, 2.7, 4.1], "range": [1.4, 1.2, 1.0], "range_without_RPBE": [0.3, 0.2, 0.2]}}, "backward": {"rev-vdW-DF2_zero_point_change_to_the_top_eV": -0.02, "rev-vdW-DF2_prefactor_over_the_top_at_300_°C_per_s": "3.8e+12", "log10_rate_constant_per_s": {"rev-vdW-DF2": [-2.3, 0.4, 2.2], "r²SCAN+rVV10": [-2.9, -0.2, 1.7], "optB88-vdW": [-1.5, 1.0, 2.7], "RPBE": [-5.1, -2.0, 0.2], "range": [3.6, 3.0, 2.5], "range_without_RPBE": [1.4, 1.2, 1.0]}}}, "in_rev-vdW-DF2": {"apart": {"MoO2Cl*": "Mo to 3 Mo and 2 Si; O to 1 Mo and 1 Si; O to 1 Si", "MoO2*": "Mo to 3 Mo and 3 Si; O to 1 Si (×2)", "Cl*": "Cl to 1 Si"}, "along_the_path": {"before": {"eV_against_the_top_on_the_structures_mesh": -0.96, "parting_Mo1–Cl2_Å": 2.33, "bonded": "Mo to 3 Mo and 2 Si; O to 1 Mo and 1 Si; O to 1 Si"}, "top": {"eV_against_the_top_on_the_structures_mesh": 0.0, "parting_Mo1–Cl2_Å": 3.98, "bonded": "Mo to 3 Mo and 3 Si; Cl to 1 Mo; O to 1 Mo and 1 Si; O to 1 Si"}, "after": {"eV_against_the_top_on_the_structures_mesh": -1.01, "parting_Mo1–Cl2_Å": 5.83, "bonded": "Mo to 3 Mo and 2 Si; Cl to 1 Si; O to 1 Mo and 1 Si; O to 1 Si"}}, "at_the_top": {"bonds_to_the_slab_Å": {"Mo1–Si(s)": [2.41, 2.55, 3.19], "Mo1–Mo(s)": [2.71, 2.73, 3.05], "Cl2–Mo(s)": [2.52], "O3–Si(s)": [1.71], "O3–Mo(s)": [2.27], "O4–Si(s)": [1.69]}, "own_bonds_Å": {"Mo1–O3": 1.96, "Mo1–O4": 1.89}, "bader_charge_e": -2.13, "bader_charges_e": {"Mo1": 0.95, "Cl2": -0.5, "O3": -1.32, "O4": -1.26}, "work_function_eV": {"the_layer_alone": 5.59, "with_it": 5.62}, "wavenumbers_cm-1": "60i 129 135 175 189 223 233 255 486 533 621 670", "to_the_nearest_spectators_Å": ["O3–O(l) 2.57", "O4–O(l) 2.70", "Cl2–O(l) 2.76"], "structure_Å": "Mo1 0.00 0.00 0.92; Cl2 0.37 3.87 1.80; O3 -1.93 -0.27 1.09; O4 1.36 -1.04 1.71; Mo(s) -1.04 1.23 -1.68; Mo(s) 0.95 -0.22 -1.63; Mo(s) -1.46 -1.65 -0.65; Si(s) 0.95 1.96 -0.11; Si(s) -3.03 0.54 0.06; Si(s) 1.50 -1.96 0.30; Mo(s) -0.61 3.90 -0.52; O(l) -4.46 0.06 0.79; O(l) 1.04 -3.52 0.68; O(l) -1.71 5.29 0.69"}}, "doubts": ["Some of these results are doubtful; see the notes after them."], "notes_on_the_results": {"doubts": ["MoO2Cl*, with the layer, moves an atom of the slab by about 1.14 Å, so it doesn't simply lie on the face as that was cut.", "MoO2*, with the layer, moves an atom of the slab by about 1.09 Å, so it doesn't simply lie on the face as that was cut.", "Cl*, with the layer, moves an atom of the slab by about 0.93 Å, so it doesn't simply lie on the face as that was cut.", "The top, with the layer, moves an atom of the slab by about 1.17 Å, so it doesn't simply lie on the face as that was cut."]}, "run_times": ["a search for a fragment's layers with the learned potential PET-MAD (104 atoms): 3,660 s on 16 vCPUs (AMD EPYC).", "anneals by molecular dynamics, and relaxations with a learned potential, and not DFT (84 atoms): 90 s on one shared H100.", "relaxations with a learned potential, and not DFT (84 atoms): 1 s on one shared H100.", "rev-vdW-DF2 relaxation of a slab in our DFT code, 5 runs (84 atoms): 78 to 178 s each on 16 vCPUs (AMD EPYC, Intel Xeon).", "rev-vdW-DF2 single point on a slab in our DFT code, with a search for lower electronic states, 3 runs (84 to 88 atoms): 54 to 1,444 s each on 16 vCPUs (AMD EPYC, Intel Xeon).", "a search for a fragment's poses with the learned potential PET-MAD (76 atoms): 506 s on 16 vCPUs (AMD EPYC).", "a search for a step's saddles with the learned potential PET-MAD, 3 runs (76 to 88 atoms): 436 to 1,511 s each on 16 vCPUs (AMD EPYC).", "a search for a fragment's poses among spectators with the learned potential PET-MAD (88 atoms): 302 s on 16 vCPUs (AMD EPYC).", "rev-vdW-DF2 search for a saddle and its ends in our DFT code, with the learned potential PET-MAD choosing the steps, 2 runs (88 atoms): 957 to 1,660 s each on 16 vCPUs (AMD EPYC, Intel Xeon).", "r²SCAN+rVV10 single point on a slab in our DFT code, with a search for lower electronic states, 2 runs (84 to 88 atoms): 275 to 326 s each on 16 vCPUs (AMD EPYC, Intel Xeon).", "optB88-vdW single point on a slab in our DFT code, with a search for lower electronic states, 2 runs (84 to 88 atoms): 55 to 245 s each on 16 vCPUs (AMD EPYC, Intel Xeon).", "RPBE single point on a slab in our DFT code, with a search for lower electronic states, 2 runs (84 to 88 atoms): 38 to 77 s each on 16 vCPUs (AMD EPYC, Intel Xeon).", "rev-vdW-DF2 force constants of an adsorbate by finite differences in our DFT code (88 atoms): 719 s on 16 vCPUs (Intel Xeon)."]}